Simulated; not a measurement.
{"formula": "Ag2FeF8", "space_group": "P-3m1", "property": "magnetic ground state among collinear orders", "method": {"name": "r²SCAN+U (U = 2.5 eV on Fe)", "program": "dft", "known_error": "On oxides and halides with a U in our tests, it told rightly whether a magnet has a net moment or is an antiferromagnet in 158 of 184, missed measured ordered moments by 0.3 μB on average, and gave an order to 10 of 11 that really have none. Its competing phases and elements may have used any of our builds. Put on one zero, their energies agreed within 0.13 meV per atom in nine of ten, but about one magnetic run in fifty ended in another state."}, "notes": ["The moments are spins alone, and a site's is that within a sphere whose radius is about 0.4 of its atom's shortest bond."], "caution": "Some of these results are doubtful; see the notes after them.", "values": {"magnetic_order": "antiferromagnetic", "kind_of_order_is_decided_in_this_method": true, "net_moment_μB_per_formula_unit": 0.0, "site_moments_μB": {"Ag": [0.44, -0.44], "Fe": [3.57, -3.57]}, "list_of_orders": [{"order": "the ground state's order (spins opposed in all of the Fe–Fe pairs at 4.15 Å and none at 6.44 Å)", "energy_meV_per_magnetic_atom": -107}, {"order": "spins opposed in all of the Fe–Fe pairs at 4.15 Å and 2/3 at 6.44 Å (0.3 μB on Ag)", "energy_meV_per_magnetic_atom": -40}, {"order": "spins opposed in none of the Fe–Fe pairs at 4.15 Å and 2/3 at 6.44 Å (no moment on Ag)", "energy_meV_per_magnetic_atom": -39}, {"order": "parallel spins (0.1 μB on Ag)", "energy_meV_per_magnetic_atom": 0}]}, "structure": {"cell": {"a": 6.439, "c": 4.159}, "sites": [["Ag", "2d", "1/3", "2/3", 0.251], ["Fe", "1a", 0, 0, 0], ["F", "2d", "1/3", "2/3", 0.7497], ["F", "6i", 0.1396, 0.8604, 0.242]], "relaxed_in": "r²SCAN+U (U = 2.5 eV on Fe)", "starting_structure": "a calculated one from the Alexandria database"}, "ground_state": {"method": "r²SCAN+U", "program": "dft", "energy_above_hull_meV_per_atom": 147}, "notes_on_the_results": {"notes": ["By their coarse meshes of k-points, the list's energies can be several meV off.", "In a separate calculation of its elastic constants at 0 K, a strain lowered the structure's energy, so it came out mechanically unstable. These values are for it undistorted.", "Spins are opposed in all of the Fe–Fe pairs at 4.16 Å. The spins form alternating (001) layers, 4.2 Å apart. The pairs that F bridges at over 140° are Ag–F–Fe at 3.86 Å (148°), all opposed; and Ag–F–Ag at 4.16 Å (180°), all opposed.", "This is the lowest state found from 14 collinear starts. The list's distances and energies, per Fe, are from rougher runs with fewer k-points, on the structure relaxed from parallel spins. With the two compared states relaxed and with the full k-points, this state lies 116 meV per Fe below parallel spins. The list leaves out the state without moments, which lies at +2562.", "The electrons with a U may settle in several states, and this is the lowest that a search found in this cell.", "The crystal comes out as a metal with its U, which suits insulators: a U favours moments, and an order of charges or orbitals that would open a gap can be missed."]}}